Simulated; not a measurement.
{"formula": "Zr6O11", "space_group": "Pmm2", "property": "point defect", "of": {"defect": "O vacancy", "site": ["O", "1b", 0, 0.5, 0.2337]}, "method": {"name": "r²SCAN supercell at one k-point, searched from several starting structures in PBEsol, corrected for its size, and set against HSE06's band edges", "program": "VASP 6.6.1, with our DFT code for the band edges and the permittivity, and pydefect 0.10.1 for the correction", "known_error": "Seven anion vacancies' levels were 0.6 eV from measured ones on average; formation energies were 0.5 eV off for Schottky and Frenkel pairs, nearly all in halides, and a like calculation of neutral oxygen vacancies was 0.8 eV off."}, "notes": ["Each charge's spin was chosen at a k-point that splits degenerate levels, and in PBEsol unless another came close there, so a higher one may be the true one."], "caution": "Some of these results are doubtful; see the notes after them.", "values": {"stable_charges": null, "transition_levels": null, "formation_energy_with_fermi_level_at_valence_band_top_eV": null, "formation_energy_with_fermi_level_in_mid_gap_eV": null}, "structure": {"cell": {"a": 3.587, "b": 3.604, "c": 15.612}, "sites": [["Zr", "1a", 0, 0, 0], ["Zr", "1a", 0, 0, 0.3313], ["Zr", "1a", 0, 0, 0.6645], ["Zr", "1d", 0.5, 0.5, 0.1665], ["Zr", "1d", 0.5, 0.5, 0.4969], ["Zr", "1d", 0.5, 0.5, 0.8319], ["O", "1b", 0, 0.5, 0.0655], ["O", "1b", 0, 0.5, 0.2337], ["O", "1b", 0, 0.5, 0.3972], ["O", "1b", 0, 0.5, 0.5641], ["O", "1b", 0, 0.5, 0.7311], ["O", "1b", 0, 0.5, 0.8984], ["O", "1c", 0.5, 0, 0.1046], ["O", "1c", 0.5, 0, 0.4311], ["O", "1c", 0.5, 0, 0.5989], ["O", "1c", 0.5, 0, 0.7669], ["O", "1c", 0.5, 0, 0.9351]], "relaxed_in": "r²SCAN", "starting_structure": "a calculated one from the Alexandria database"}, "ground_state": {"method": "r²SCAN", "program": "our DFT code", "energy_above_hull_meV_per_atom": 82, "magnetic_order": "none"}, "notes_on_the_results": {"notes": ["Charges from +2 to −4 were calculated, in a supercell of 136 atoms whose images lie 10.2 Å apart. There, at one mean-value k-point, away from Γ, VASP relaxed 24 defect structures with PBEsol, and then, with r²SCAN, the best at each charge that the defect held. A relaxation stops, often at its first step in the second functional, once it is predicted to gain under 4 meV more in the first or 8 meV in the second, and that gain is counted. One that runs out of steps may have up to 50 meV left. The size correction (after Kumagai and Oba) uses a static permittivity of 18 to 95 by axis. Of three sites it is on the one that is lowest at a charge of 0, by 0.47 and 0.53 eV in PBEsol. Its other charges were started only there, and on another site its levels may differ. Of the eleven sites that O has, only three were calculated.", "The band edges are HSE06's, by our DFT code, 1.2 eV apart. Aligned by the mean electrostatic potential, HSE06's valence-band top lies 0.18 eV below r²SCAN's, and its conduction-band bottom 0.30 eV above r²SCAN's, whose gap is 0.68 eV with the supercell's settings. Unless it is said below, a deep level stays put while those edges move, so its depth changes by that edge's shift.", "The defect's levels aren't settled, since the perfect crystal itself gains by the distortion that the defect sets off.", "What follows is what came out all the same, and none of it is settled. Started from the distortion around one of the defect's states, the perfect supercell falls by 0.10 eV in PBEsol, and each state's energy may hold a gain of that kind. As the Fermi level rises through the gap, the defect's charge goes from +2 to 0, then −1, then −4. (+2/0) isn't settled: at a charge of +1, its electron might trap itself in so polar a crystal, and no distortion that would trap it was calculated. Whatever that state's energy, the charges +2 and 0 cross 0.39 eV above the valence-band top and 0.77 eV below the conduction-band bottom. The charge of 0 may not be stable at all, since the state at a charge of +1 may lie lower. (0/−1) lies 0.44 eV above the valence-band top and 0.72 eV below the conduction-band bottom. (−1/−4) isn't settled: at a charge of −3, its hole might trap itself in so polar a crystal, and no distortion that would trap it was calculated. Whatever that state's energy, the charges −2 and −4 cross 0.60 eV above the valence-band top and 0.56 eV below the conduction-band bottom. The charge of −1 may not be stable at all, since the state at a charge of −3 may lie lower.", "At a charge of 0, its 4 nearest Zr (at first 2.08 to 2.36 Å away) move by under 0.05 Å on average. At a charge of −1, with one unpaired electron and 49% of the atoms' spin on two Zr, its 4 nearest Zr (at first 2.08 to 2.36 Å away) move by up to 0.1 Å outwards and 0.4 Å inwards. At a charge of +2, its 4 nearest Zr (at first 2.08 to 2.36 Å away) move about 0.1 Å outwards. At a charge of −4, its 4 nearest Zr (at first 2.08 to 2.36 Å away) move by 0.1 to 0.4 Å inwards.", "Formation energy, not settled: 0.14 eV with the Fermi level in mid-gap (−0.50 eV at the valence-band top and −1.98 eV at the conduction-band bottom), under the conditions of growth that favour the defect most, with a chemical potential, counted from the element at 0 K, of −5.42 eV for O, in equilibrium with solid ZrO (structure by analogy) and solid ZrO₂ from the Materials Project. Where the energy is below zero, the defect would form until it had moved the Fermi level. These energies put the crystal 82 meV per atom above its competing phases of other formulas, so it is taken as level with them, which narrows the chemical potentials' range or fixes them.", "At a charge of 0 the defect can capture an electron from the conduction-band bottom, which frees 0.72 eV. Its luminescence isn't settled, since its levels aren't, so these numbers are only for information. The atoms then move, by 11.9 amu^½ Å in mass-weighted distance, and give 0.57 eV to phonons, so the emission peaks at 0.15 eV. Of that relaxation, 0.19 eV is the correction for the cell's size, mostly for the ions' polarisation beyond it. The motion and its forces are only those within the cell. By the forces that set off that motion, the phonons' mean energy is 43 meV, and so the Huang–Rhys factor is 14. That makes the band 0.37 eV wide at half its height in the cold, and 0.45 eV at 300 K. The two states' parabolas cross 0.01 eV up, which is the classical barrier to capture without light. Any error in HSE06's gap passes into these energies.", "The spin isn't settled, since with three unpaired electrons the charge of −1 lies only about 0.03 eV higher than with one.", "These further numbers aren't settled. States at a charge of +1 and −3 aren't counted, since a carrier might trap itself more deeply. If they are counted, then by r²SCAN's own states, at +2, +1, 0, −1, −2, −3 and −4, the metastable (+2/+1) lies 0.40 eV above the valence-band top, (−1/−3) lies 0.54 eV below the conduction-band bottom and (−3/−4) lies 0.47 eV below the conduction-band bottom.", "The remaining notes are on the crystal's structure and ground state.", "Learned potentials relaxed some other structures of this formula and put them higher, and DFT didn't calculate them, so one may still be lower.", "At its size, the gap in r²SCAN is typically 20 to 40% too narrow, by our tests, and can be under half the real one."]}, "run_times": {"this_property": ["Our DFT code, r²SCAN single point (17 atoms, 50 k-points): 9 s on 4 vCPUs (Intel Xeon 6975P-C).", "Our DFT code, HSE06 single point with band energies (17 atoms, 98 k-points, bands at 6 k-points): 3.8 min on 16 vCPUs (AMD EPYC).", "Our DFT code, r²SCAN single point with band energies (17 atoms, 98 k-points, bands at 4 k-points): 18 s on 4 vCPUs (Intel Xeon 6975P-C).", "Our DFT code, r²SCAN DFPT Γ-point phonons, permittivity and Born charges with their ground state (17 atoms, 140 k-points, further k-points of its own for the field's response): 8 s on one H100 GPU.", "Our DFT code, r²SCAN DFPT Γ-point phonons with their ground state (17 atoms, 504 k-points): 2.5 min on 16 vCPUs (AMD EPYC).", "pydefect, finite-size charge corrections, 31 runs: 2 to 7 s each on 4 vCPUs, summing to 1.9 min.", "Its runs, timed or not, include those on the perfect crystal, and any on an element, but not those behind its hull of competing phases."]}}